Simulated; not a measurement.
{"formula": "LiMg(SO4)F", "space_group": "P-1", "property": "band gap under pressure", "method": {"name": "r²SCAN, from cells of slightly less and more volume with the shape and atoms relaxed, at 0 K", "program": "dft", "known_error": "In our tests of r²SCAN on nine mostly stiff crystals without moments, the gap's dE/d ln V was on average 1.0 eV from the measured one and its dE/dP 7 meV per GPa, though a soft crystal's error per GPa can be many times that."}, "notes": ["The remaining notes are on the crystal's structure and ground state.", "The gap in r²SCAN is typically 20 to 30% too narrow, by our tests."], "values": {"gap_slope_with_pressure_meV_per_GPa": 80.4, "gap_slope_with_log_volume_eV": -4.86, "least_direct_gap_slope_with_log_volume_eV": -5.21, "hydrostatic_bulk_modulus_GPa": 60.5}, "structure": {"cell": {"a": 5.154, "b": 5.394, "c": 7.111, "alpha": 106.81, "beta": 107.69, "gamma": 97.52}, "sites": [["Li", "2i", 0.2632, 0.6335, 0.2786], ["Mg", "1a", 0, 0, 0], ["Mg", "1b", 0, 0, 0.5], ["S", "2i", 0.3285, 0.635, 0.749], ["O", "2i", 0.114, 0.6542, 0.8489], ["O", "2i", 0.2697, 0.7658, 0.5891], ["O", "2i", 0.3215, 0.3514, 0.6455], ["O", "2i", 0.3889, 0.2435, 0.0918], ["F", "2i", 0.1088, 0.9165, 0.2555]], "relaxed_in": "r²SCAN", "starting_structure": "a calculated one from the Alexandria database"}, "ground_state": {"method": "r²SCAN", "program": "dft", "energy_above_hull_meV_per_atom": 2, "band_gap_eV": 7.03, "magnetic_order": "none"}, "notes_on_the_results": {"notes": ["With 2% less and more volume (steps of 0.02 in ln V), and the shape and atoms relaxed, the pressure changes by +1.27 and −1.15 GPa, which is a bulk modulus of 60.5 GPa. Each 1% of volume changes a by 0.32%, b by 0.23% and c by 0.43%, and the angles too.", "The r²SCAN gap changes by +98 meV when squeezed and by −96 meV when stretched, so dE/d ln V is −4.86 eV and dE/dP is 80.4 meV per GPa.", "The least direct gap changes by +103 meV when squeezed and by −105 meV when stretched, so its dE/d ln V is −5.21 eV and its dE/dP is 86.2 meV per GPa."]}, "run_times": {"this_property": ["r²SCAN relaxation in a fixed cell, 9 runs (16 atoms, 245 k-points): from 16 s (4 steps) to 40 s (6 steps) on 16 vCPUs (Intel Xeon), summing to 4.3 min.", "r²SCAN single point with band energies, 3 runs (16 atoms, 60 k-points): from 9 s (bands at 108 k-points) to 16 s (bands at 86 k-points) on 16 vCPUs (Intel Xeon), summing to 34 s.", "Together these used 78 vCPU-minutes."]}}